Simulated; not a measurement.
{"material": "AlN with Mg on 6.25% of the cation sites and W on 2.08% of the cation sites, stress-free", "series": ["AlN with 3n Mg on cation sites and n W on cation sites, in a cell of 48 formula units, stress-free: the number n changes"], "method": "Plane-wave PAW DFT in our DFT code, with static nuclei, in a neutral periodic cell of 48 formula units, Al44Mg3WN48. Structures were searched with the learned potential PET-MAD, which also proposed the steps, and relaxed on r²SCAN+rVV10's forces at the k-point (¼, ¼, ¼). Values in r²SCAN, PBEsol and LDA are each relaxed again in that functional, on its own lattice, and HSE06's are single points on the r²SCAN+rVV10 structures. Energies, gaps and charges are taken on four k-points that include Γ, after a search for lower electronic states, which also tries spin in the main method, and in the others if the gap is narrow. A gap is between the last filled and the first empty level there, a defect's included. The smooth cutoff is centred at 570 eV, or 510 eV in HSE06. The cell's size and c/a are free, and it keeps its hexagonal shape. The cations are in one fixed quasi-random arrangement. Coordinations are Hoppe's effective ones, with their weighted bond lengths. The dopants' and vacancies' sites aren't searched again in the reversed state, so it can differ in energy. Uniform reversal is a climbing elastic band on which the columns of atoms along c are held in step. The atoms are otherwise free. A barrier is its top over the starting state. That top wasn't tested for a second unstable direction, so a lower way may lie beside it. The polarisation is half the charge that a reversal moves along c, by Berry phases. Those phases, and the images' and the reversed state's energies, are at (¼, ¼, ¼). The steepest slope is the field along c at which the band's own path would run downhill throughout. Nothing is relaxed in a field, so it only estimates the intrinsic coercive field. Real films switch by nuclei and moving walls, at lower fields. The free path holds no atoms, and its barrier depends on the cell's size. It was searched with PET-MAD, on which its way between the saddles rests. The other methods have only the saddle that is highest in the main one.", "known_errors": ["The checks against measurements give mean differences, for r²SCAN+rVV10 unless another method is named. Our marks were set beforehand. A value's is in brackets, and changes between compositions or stresses have to be within 50% of their size, with 80% going the right way.", "The polarisation, against the remanent one of AlScN, AlBN, AlYN, AlGdN, GaScN and ZnMgO films: 7% off on 15 values (mark 10%); the changes are 37% off; 6 of 6 go the right way. This met our marks.", "The steepest slope of a uniform reversal's energy against its polarisation, in stress-free cells, against alloy films' coercive fields: 4.0 times as large on 9 values (mark 50%). This missed our marks. In clamped AlScN it's 6 times. Films switch by nuclei and moving walls.", "That slope's relative changes, against those of coercive fields: the changes are 39% off; 12 of 14 go the right way. This met our marks.", "Barriers have no measured values. Other dopants weren't checked, nor the effects of vacancies.", "VASP's r²SCAN+rVV10 differs by 1% on 6 barriers (of 228 meV per formula unit on average).", "In undoped crystals, on 24 barriers (of 409 meV per formula unit on average), the differences from the RPA are 3% for r²SCAN+rVV10, 4% for r²SCAN, 8% for PBEsol, 4% for LDA and 2% for HSE06.", "The free path is searched twice, the second time harder, and the lower sound one is kept. ", "Our DFT code warns that the Berry phases' mesh is coarse, but 2×2×4 k-points changed 7 polarisations by 0.2% at most.", "Another quasi-random arrangement of the dopants changed 12 uniform barriers by 4% on average, and 19 meV per formula unit at most."], "starting_state": {"r²SCAN+rVV10": {"a_A": 3.129, "c_A": 4.986, "c_over_a": 1.593, "mean_u": 0.3832, "least_and_most_buckling_of_a_column_A": [0.47, 0.62], "volume_per_cation_site_A3": 21.14, "by_element": {"Al": {"coordination": 3.9, "bond_A": 1.89, "bader_charge_e": 2.5}, "Mg": {"coordination": 3.9, "bond_A": 2.03, "bader_charge_e": 1.69}, "W": {"coordination": 4.0, "bond_A": 1.872, "bader_charge_e": 2.52}, "N": {"coordination": 3.9, "bond_A": 1.896, "bader_charge_e": -2.45}}}, "gap_eV": {"r²SCAN+rVV10": 2.07, "HSE06": 2.95}}, "uniform_reversal": {"by the layered hexagonal structure": {"motion": "Each buckled layer flattens, and buckles the other way.", "barrier_meV_per_formula_unit": {"r²SCAN+rVV10": 178.6, "r²SCAN": 187.5, "PBEsol": 149.5, "LDA": 147.0, "HSE06": 177.4}, "polarisation_uC_per_cm2": {"r²SCAN+rVV10": 131.8, "r²SCAN": 131.6, "PBEsol": 130.6, "LDA": 132.6}, "steepest_slope_as_a_field_there_and_back_MV_per_cm": {"r²SCAN+rVV10": [25.3, 26.5], "r²SCAN": [26.2, 27.6], "PBEsol": [21.7, 22.9], "LDA": [21.8, 23.0]}, "reversed_state's_energy_meV_per_formula_unit": {"r²SCAN+rVV10": -5.2, "r²SCAN": -5.1, "PBEsol": -5.0, "LDA": -5.1}, "r²SCAN+rVV10": {"anions'_mean_travel_against_the_cations_A": 1.165, "effective_charge_of_an_anion_over_that_travel_e": -2.99, "images": {"charge_switched_uC_per_cm2": [0.0, 8.5, 20.0, 37.7, 62.3, 94.4, 130.6, 170.8, 202.4, 226.6, 243.8, 255.1, 263.6], "energy_meV_per_formula_unit": [0.0, 15.1, 52.6, 107.6, 158.1, 178.0, 170.1, 178.8, 158.1, 105.7, 49.4, 11.0, -5.2], "largest_force_left_eV_per_A": 0.07}}, "top": {"r²SCAN+rVV10": {"a_A": 3.28, "c_A": 4.286, "c_over_a": 1.307, "mean_u": 0.5325, "least_and_most_buckling_of_a_column_A": [-0.15, -0.1], "volume_per_cation_site_A3": 19.97, "by_element": {"Al": {"coordination": 4.3, "bond_A": 1.925, "bader_charge_e": 2.52}, "Mg": {"coordination": 4.4, "bond_A": 2.05, "bader_charge_e": 1.71}, "W": {"coordination": 4.5, "bond_A": 1.924, "bader_charge_e": 2.57}, "N": {"coordination": 4.3, "bond_A": 1.931, "bader_charge_e": -2.47}}}, "gap_eV": {"r²SCAN+rVV10": 1.27, "HSE06": 2.04}}}}, "lowest_free_path_found": {"search": "PET-MAD relaxed 10 paths, towards 1 reversed state. The one that was kept, by its r²SCAN+rVV10 top, began as the route by the layered hexagonal structure, taken by single columns. It has 19 high summits in PET-MAD, of which r²SCAN+rVV10 refined 1.", "barrier_meV_per_formula_unit": {"r²SCAN+rVV10": 76.9, "r²SCAN": 73.4, "PBEsol": 75.1, "LDA": 78.3, "HSE06": 73.4}, "r²SCAN+rVV10": {"barrier_eV_per_cell": 3.69, "barrier_over_the_lowest_uniform_one": 0.43, "columns_at_the_top": {"under a fifth of the way": 7, "on their way": 2, "over four fifths of the way": 15}}, "top": {"r²SCAN+rVV10": {"a_A": 3.14, "c_A": 5.044, "c_over_a": 1.606, "mean_u": 0.5383, "least_and_most_buckling_of_a_column_A": [-0.64, 0.65], "volume_per_cation_site_A3": 21.54, "by_element": {"Al": {"coordination": 3.9, "bond_A": 1.885, "bader_charge_e": 2.5}, "Mg": {"coordination": 3.8, "bond_A": 2.039, "bader_charge_e": 1.7}, "W": {"coordination": 4.0, "bond_A": 1.867, "bader_charge_e": 2.52}, "N": {"coordination": 3.9, "bond_A": 1.891, "bader_charge_e": -2.45}}}, "gap_eV": {"r²SCAN+rVV10": 2.1, "HSE06": 2.94}}}, "changes": {"from": "AlN, stress-free", "the barrier to uniform reversal by the layered hexagonal structure, in meV per formula unit": {"r²SCAN+rVV10": -47.6, "r²SCAN": -47.3, "PBEsol": -45.0, "LDA": -47.1, "HSE06": -46.2, "methods_agree_on_the_sign": "yes"}, "the barrier on the lowest free path found, in meV per formula unit": {"r²SCAN+rVV10": -18.1, "r²SCAN": -18.0, "PBEsol": -17.4, "LDA": -17.7, "HSE06": -18.6, "methods_agree_on_the_sign": "yes"}, "the polarisation that reverses by the layered hexagonal structure, in μC/cm²": {"r²SCAN+rVV10": -3.2, "r²SCAN": -3.1, "PBEsol": -3.2, "LDA": -3.4, "methods_agree_on_the_sign": "yes"}}, "r²SCAN+rVV10_structure_at_the_top_by_the_layered_hexagonal_structure": {"cell_A": [[9.84, 0.0, 0.0], [0.0, 11.362, 0.0], [0.0, 0.0, 8.572]], "fractional_positions": {"Al": "0.0013 0.9994 0.9645; 0.1658 0.2506 0.9633; 0.0003 0.1659 0.2122; 0.1646 0.4160 0.2158; 0.9975 0.9992 0.4605; 0.1647 0.2507 0.4617; 0.0008 0.1647 0.7127; 0.1600 0.4142 0.7081; 0.0009 0.5016 0.9636; 0.1655 0.7513 0.9640; 0.0006 0.6679 0.2116; 0.1663 0.9166 0.2178; 0.9968 0.5008 0.4615; 0.1643 0.7501 0.4611; 0.9998 0.6680 0.7134; 0.1650 0.9165 0.7066; 0.3325 0.9980 0.9644; 0.4994 0.2455 0.9781; 0.3288 0.1644 0.2128; 0.4984 0.4152 0.2088; 0.5015 0.2453 0.4480; 0.3278 0.1634 0.7116; 0.3291 0.5022 0.9750; 0.4998 0.7515 0.9690; 0.3318 0.6693 0.2135; 0.4979 0.9189 0.2160; 0.5011 0.7507 0.4555; 0.3334 0.6754 0.7109; 0.5004 0.9165 0.7085; 0.6661 0.9978 0.9639; 0.8347 0.2485 0.9602; 0.6710 0.1647 0.2103; 0.8364 0.4123 0.2079; 0.6689 0.9980 0.4612; 0.8337 0.2501 0.4650; 0.6712 0.1623 0.7143; 0.8381 0.4151 0.7167; 0.6698 0.5021 0.9818; 0.8345 0.7507 0.9656; 0.8355 0.9179 0.2104; 0.6732 0.5019 0.4442; 0.8346 0.7511 0.4595; 0.6671 0.6734 0.7166; 0.8346 0.9171 0.7147", "Mg": "0.3333 0.9993 0.4631; 0.3297 0.5024 0.4554; 0.6677 0.6707 0.2104", "W": "0.5024 0.4154 0.7171", "N": "0.9994 0.0023 0.2265; 0.1656 0.2502 0.2269; 0.9992 0.1661 0.4793; 0.1552 0.4135 0.4797; 0.0002 0.0008 0.7315; 0.1652 0.2500 0.7312; 0.9997 0.1674 0.9786; 0.1659 0.4170 0.9780; 0.9978 0.4993 0.2263; 0.1661 0.7483 0.2269; 0.9992 0.6646 0.4798; 0.1547 0.9123 0.4763; 0.9993 0.5010 0.7318; 0.1649 0.7506 0.7314; 0.0000 0.6661 0.9782; 0.1653 0.9160 0.9820; 0.3319 0.0020 0.2206; 0.5003 0.2492 0.2226; 0.3349 0.1794 0.4822; 0.5130 0.4110 0.4862; 0.3324 0.9993 0.7346; 0.5016 0.2497 0.7360; 0.3330 0.1684 0.9763; 0.5000 0.4151 0.9727; 0.3350 0.4985 0.2186; 0.4906 0.7546 0.2244; 0.3333 0.6760 0.4827; 0.5117 0.9126 0.4781; 0.3356 0.4982 0.7344; 0.5001 0.7515 0.7346; 0.3318 0.6660 0.9753; 0.5010 0.9179 0.9802; 0.6685 0.0014 0.2268; 0.8343 0.2490 0.2303; 0.6657 0.1667 0.4809; 0.8313 0.4172 0.4837; 0.6673 0.0001 0.7314; 0.8337 0.2493 0.7278; 0.6673 0.1672 0.9770; 0.8338 0.4153 0.9744; 0.6667 0.4884 0.2220; 0.8436 0.7559 0.2292; 0.6675 0.6627 0.4876; 0.8332 0.9176 0.4809; 0.6659 0.4979 0.7371; 0.8352 0.7515 0.7298; 0.6681 0.6654 0.9687; 0.8336 0.9174 0.9773"}}, "run_times": ["one route's r²SCAN+rVV10 relaxations and elastic bands in our DFT code, with starts and steps from PET-MAD (96 atoms): 538 s on 8 vCPUs (AMD EPYC 9755).", "a search for paths with PET-MAD, and its r²SCAN+rVV10 saddles in our DFT code, 2 runs (96 atoms): 2,836 to 6,346 s each on 16 vCPUs (AMD EPYC 9755).", "r²SCAN+rVV10 single points in our DFT code, with a search for lower electronic states and Bader charges (96 atoms): 535 s on 8 vCPUs (AMD EPYC 9755).", "the phases, bands and saddle relaxed again in r²SCAN, in our DFT code, with steps from PET-MAD (96 atoms): 747 s on 8 vCPUs (AMD EPYC 9755).", "r²SCAN single points in our DFT code, with a search for lower electronic states (96 atoms): 282 s on 8 vCPUs (AMD EPYC 9755).", "the phases, bands and saddle relaxed again in PBEsol, in our DFT code, with steps from PET-MAD (96 atoms): 288 s on 8 vCPUs (AMD EPYC 9755).", "PBEsol single points in our DFT code, with a search for lower electronic states (96 atoms): 99 s on 8 vCPUs (AMD EPYC 9755).", "the phases, bands and saddle relaxed again in LDA, in our DFT code, with steps from PET-MAD (96 atoms): 257 s on 8 vCPUs (AMD EPYC 9755).", "LDA single points in our DFT code, with a search for lower electronic states (96 atoms): 70 s on 8 vCPUs (AMD EPYC 9755).", "HSE06 single points in our DFT code, with a search for lower electronic states (96 atoms): 60 s on one H100.", "r²SCAN+rVV10 single points in our DFT code, with a search for lower electronic states and Berry phases (96 atoms): 310 s on 8 vCPUs (AMD EPYC 9755).", "r²SCAN single points in our DFT code, with a search for lower electronic states and Berry phases (96 atoms): 533 s on 8 vCPUs (AMD EPYC 9755).", "PBEsol single points in our DFT code, with a search for lower electronic states and Berry phases (96 atoms): 111 s on 8 vCPUs (AMD EPYC 9755).", "LDA single points in our DFT code, with a search for lower electronic states and Berry phases (96 atoms): 114 s on 8 vCPUs (AMD EPYC 9755)."]}